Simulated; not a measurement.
{"formula": "PbO", "space_group": "Aem2", "property": "lattice thermal conductivity", "of": {"temperature_K": 300}, "method": {"name": "harmonic phonons by finite displacements in r²SCAN+rVV10", "program": "Our DFT code for the forces and phonopy 4.13 for the interpolation, with our own scripts for the force constants and sums", "known_error": "In our tests of r²SCAN, 11 of 136 crystals with a measured structure had an imaginary mode, and in 7 crystals whose lowest mode was at 20i to 73i cm⁻¹, VASP's lay within 9 cm⁻¹ of it."}, "notes": ["Wavevectors q are in the reciprocal axes of the conventional cell.", "The vibrations are calculated without spin–orbit coupling, which can shift them with such heavy atoms.", "The remaining notes are on the crystal's structure and ground state.", "The gap in r²SCAN+rVV10 is typically 20 to 30% too narrow, by our tests.", "With spin–orbit coupling a gap in r²SCAN+rVV10 is usually too narrow, so it needn't be nearer the real one than the gap without."], "caution": "Some of these results are doubtful; see the notes after them.", "structure": {"cell": {"a": 6.057, "b": 4.871, "c": 5.07}, "sites": [["Pb", "4c", 0.229, 0.25, 0], ["O", "4c", 0.1344, 0.25, 0.444]], "relaxed_in": "r²SCAN+rVV10", "starting_structure": "a calculated one from the Open Quantum Materials Database"}, "values": {"conductivity_W_per_m_K": null}, "ground_state": {"method": "r²SCAN+rVV10", "program": "our DFT code", "energy_above_hull_meV_per_atom": 36, "magnetic_order": "none"}, "notes_on_the_results": {"notes": ["No conductivity was calculated, since the Boltzmann equation needs every phonon to be real.", "There are imaginary modes at 3 of the 8 wavevectors that were calculated. The lowest calculated mode is 120i cm⁻¹ at the zone-boundary point q = (0, 0, 1). It has 97% of its kinetic energy on O, and moves the atoms mostly along b. O moves furthest. So the crystal would distort at 0 K, unless zero-point motion prevents it. Heat can make such a structure stable, which harmonic phonons can't show.", "The remaining notes are on the crystal's structure and ground state.", "The crystal lies 36 meV per atom above another structure of this formula, a measured one (COD 9012701) in space group P4/nmm."]}, "run_times": {"this_property": ["Our DFT code, r²SCAN+rVV10 single point, 9 runs (4 atoms, 384 k-points): 19 to 31 s each on 4 vCPUs (Intel Xeon), summing to 4.3 min.", "Our DFT code, r²SCAN+rVV10 single point, 38 runs: from 5 s (8 atoms, 192 k-points) to 31 s (16 atoms, 96 k-points) on 16 vCPUs, summing to 9.9 min.", "Our DFT code, r²SCAN DFPT permittivity and Born charges with their ground state (4 atoms, 192 k-points, further k-points of its own for the field's response): 45 s on 4 vCPUs (Intel Xeon).", "phonopy, phonon spectrum and thermal properties from given force constants (4 atoms): 2 s on 4 vCPUs (AMD EPYC).", "phonopy, phonon density of states from given force constants (4 atoms): 2 s on 4 vCPUs (AMD EPYC).", "Together these used 3.0 vCPU-hours."]}}